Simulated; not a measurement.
{"fragment": "AlCpI", "formula": "AlC5H5I", "abbreviations": {"Cp": "cyclopentadienyl, C5H5"}, "face": "NiAl(100)", "about": "Part of a network of reactions for the thermal atomic layer deposition of NiAl on itself. The slab was cut from the crystal at rev-vdW-DF2's lattice (a = 2.881 Å), and is 8.6 Å thick, with its lowest 57% of atoms held and Al outermost. In rev-vdW-DF2 its surface energy is 26% above that of the lowest face that was tried, (110), at chemical potentials midway between those of the film's equilibria with its two neighbouring solids. In rev-vdW-DF2's tests of this slab with Cl, CO and an adatom, a finer k-mesh than the energies' moved an energy of adsorption by up to 0.02 eV (1.4%), a wider cell (where the site was the same) by 0.007 eV (0.4%), and more held layers by 0.03 eV (1.9%), where the percentages are of those energies' mean size.", "method": "Plane-wave PAW DFT. rev-vdW-DF2 made the structures and vibrations, from starts that learned potentials proposed, and r²SCAN+rVV10, optB88-vdW and RPBE are single points on those structures. optB88-vdW is close kin to rev-vdW-DF2, so their agreement shows little, and RPBE has no dispersion, so it binds large fragments too weakly. A star marks what is adsorbed. Each fragment is alone in its cell on a clean face, where a film that grows is crowded and rough. Energies are electronic, with no zero-point energy unless they say so. The slab is Al48Ni36, with its lowest 48 atoms held, in a cell of 1.00 nm² by 27.5 Å, with a dipole correction. Its k-mesh is 2×2 shifted for structures and 3×3 shifted for energies, which are extrapolated from a Gaussian smearing of 0.2 eV. Each energy had a search for lower electronic states. rev-vdW-DF2's also tested for a magnet, and the other methods have spin only where it found one. Free molecules and solids were relaxed in rev-vdW-DF2 too, in cells and meshes of their own, and each method has one cutoff for them and the slab. Atoms count as bonded within 1.22 times the sum of their covalent radii plus 0.1 Å, and hollows of different stacking aren't told apart. Wavenumbers are with the slab held still, so by the reduced mass the stretch of a bond to one of its atoms is too low, by up to about half where that atom is much the lighter.", "search": "The learned potential PET-MAD relaxed 112 starts, which were made by docking it at random sites. It then tried 96 changes to the lowest. Another learned potential relaxed 144 more starts. DFT relaxed 7 of the proposed structures. Its state came from none of those searches' starts, but from a second search or a saddle's descent.", "known_errors": ["Against 9 binding energies of H, O and small molecules on Ru, Rh and Ir, derived from measurements, the mean absolute error was 0.33 eV (29% of the mean size) in rev-vdW-DF2, 0.49 (43%) in r²SCAN+rVV10, 0.33 (29%) in optB88-vdW and 0.29 (25%) in RPBE. In rev-vdW-DF2, all of them were too strong. RPBE's error is mostly that of NH₃ and two alkanes, which it binds too weakly or not at all. In rev-vdW-DF2, 7 differences between them of over 0.2 eV (0.61 on average) were 25% off, and 100% had the right sign. So rev-vdW-DF2 missed our pass mark (0.2 eV and 25%, with differences under 50% off and 85% right in sign). Trends between faces are barely tested. No measured case had a halogen, a precursor or a large ligand, or was on Mo or a compound.", "In all 26 whole reactions that were checked against tabulated enthalpies (of metal halides, carbonyls and RuO₄), all four methods put the way from the gaseous precursor to the film too far uphill, by a mean 1.6 to 1.9 eV a molecule (47% to 57% of the mean size). Their spread doesn't show this error, and how it's shared among the steps is unknown.", "A random 75 early fragments were searched again, about three times as hard and from another seed. In rev-vdW-DF2 that found a state over 0.1 eV lower (3% of a mean formation energy) in 6 of them, by at most 0.8 eV. The larger ones among them had had about 50 to 65 starts on PET-MAD, where later ones have 112."], "first_starts_that_became_something_else_on_PET-MAD": {"Al(Cp)* + I*": 79}, "formation_energy_eV": {"reaction": "Al(solid) + 5 CH4(g) + HI(g) → AlCpI* + 8 H2(g)", "rev-vdW-DF2": 2.18, "r²SCAN+rVV10": 2.83, "optB88-vdW": 1.95, "RPBE": 4.35, "range": "2.40 eV, 85% of their mean size (0.88 eV without RPBE)", "signs": "agree"}, "in_rev-vdW-DF2": {"bonded": "Al to 3 Al; C to 1 Al (×4); I to 1 Al", "bonds_to_the_slab_Å": {"Al1–Al(s)": [2.55, 3.02, 3.06], "C4–Al(s)": [2.06], "C6–Al(s)": [2.03], "C8–Al(s)": [2.04], "C10–Al(s)": [2.05], "I12–Al(s)": [2.81]}, "own_bonds_Å": {"Al1–C2": 1.98, "C2–C4": 1.54, "C4–C6": 1.56, "C6–C8": 1.57, "C2–C10": 1.54, "C8–C10": 1.57, "Al1–I12": 2.74}, "bader_charge_e": -3.05, "bader_charges_e": {"Al1": 0.83, "C2": -0.64, "C4": -0.61, "C6": -0.61, "C8": -0.61, "C10": -0.6, "I12": -0.74}, "work_function_eV": {"clean": 4.22, "with_it": 4.15}, "largest_move_of_a_slab_atom_Å": 0.15, "poses_and_their_eV_above_it_on_the_structures_mesh": [["Al to 3 Al; C to 1 Al (×4); I to 1 Al", 0.0], ["Al to 2 Al; C to 1 Al (×4)", 0.23], ["Al to 4 Al and 1 Ni; C to 1 Al (×3); I to 1 Al", 0.6], ["Al to 2 Al; C to 1 Al (×2); I to 1 Al", 0.78]], "structure_Å": "Al1 0.00 0.00 2.11; C2 1.71 -0.82 2.69; H3 1.86 -0.92 3.78; C4 1.65 -2.18 1.98; H5 1.03 -2.93 2.50; C6 3.14 -2.64 1.85; H7 3.42 -3.29 2.70; C8 3.98 -1.32 1.88; H9 4.66 -1.32 2.75; C10 2.93 -0.16 2.01; H11 3.33 0.70 2.58; I12 0.04 2.67 2.72; Al(s) -1.52 -0.37 0.10; Al(s) 0.16 2.13 -0.04; Al(s) 1.01 -2.01 0.03; Al(s) 3.39 -3.56 0.06; Al(s) 4.97 -1.15 0.11; Al(s) 2.59 0.44 0.08"}, "doubts": ["Some of these results are doubtful; see the notes after them."], "notes_on_the_results": {"doubts": ["It has a ring that lies on the slab, and holds its Al by only one carbon, so it's well on the way to splitting.", "In DFT 2 of its 7 starts didn't stay whole, and the lowest of those became Al(Cp)* + I*, so this minimum may be a high and short-lived one, whose energy is no guide to how strongly the face binds it."]}, "run_times": ["a search for a fragment's poses with the learned potential PET-MAD (96 atoms): 681 s on 16 vCPUs (AMD EPYC).", "relaxations with a learned potential, and not DFT (96 atoms): 11 s on one shared H100.", "rev-vdW-DF2 relaxation of a slab, 8 runs (84 to 96 atoms): 53 to 396 s each on 16 vCPUs (AMD EPYC, Intel Xeon).", "rev-vdW-DF2 single point on a slab, with a search for lower electronic states, 3 runs (84 to 96 atoms): 37 to 273 s each on 16 vCPUs (AMD EPYC, Intel Xeon).", "r²SCAN+rVV10 single point on a slab, with a search for lower electronic states, 2 runs (84 to 96 atoms): 130 to 157 s each on 16 vCPUs (AMD EPYC, Intel Xeon).", "optB88-vdW single point on a slab, with a search for lower electronic states, 2 runs (84 to 96 atoms): 73 to 87 s each on 16 vCPUs (Intel Xeon).", "RPBE single point on a slab, with a search for lower electronic states, 2 runs (84 to 96 atoms): 44 to 101 s each on 16 vCPUs (Intel Xeon).", "rev-vdW-DF2 force constants of an adsorbate by finite differences in the DFT code, 2 runs (96 atoms): 736 to 1,067 s each on 16 vCPUs (AMD EPYC, Intel Xeon)."]}